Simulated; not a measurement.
{"reaction": "LaCl2(NiPr2) → LaCl2 + NiPr2", "what": "Loss of NiPr2 from dichloro(diisopropylamido)lanthanum as a radical, in the gas", "ligands": {"NiPr2": "diisopropylamido"}, "about": "Each species is calculated as one uncharged molecule in vacuum, in its lowest form found, whatever its form in a real solid, liquid or vapour. Molecules are chosen to fill series, and some have never been made.", "series": ["Loss of NiPr2 from MCl2(NiPr2) as a radical, in the gas", "Loss of X from LaCl2X as a radical, in the gas", "Loss of NiPr2 from La(NiPr2)Z2 as a radical, in the gas"], "method": {"program": "The DFT code, in Gaussian basis sets, with all electrons and scalar relativity (X2C).", "structures": "Shapes, conformers and spins were searched with the learned potential OrbMol-v2. The lowest few of each spin were then relaxed in PBE0-D3(BJ), which also gave the harmonic vibrations. That used x2c-TZVPPall on C and H, and the energies' basis on other atoms.", "energies": "Single points on those structures, each with a search for lower electronic states, in x2c-TZVPPall (quadruple zeta from K on) with added diffuse functions, and with no counterpoise correction. Open shells are unrestricted, and so is a singlet where that lowers it. Each species has the spin that is lowest in ωB97M-V, which is the main method. ωB97M(2) is a double hybrid. Its second-order term can fail badly for a partly filled d shell, above all in the first row.", "CCSD(T)": "On restricted Hartree–Fock orbitals, in x2c-TZVPPall, plus MP2's change on going to x2c-QZVPPall with added diffuse functions. Hf to Hg instead have cc-pwCVTZ-PP and cc-pwCVQZ-PP, with core potentials. The valence is correlated, with any shells just under it, and the rest is frozen. It isn't extrapolated to a complete basis.", "thermal_terms": "An ideal gas at 1 bar, of rigid rotors with PBE0-D3(BJ)'s unscaled harmonic vibrations. The entropy of modes under about 100 cm⁻¹ is damped by Grimme's formula. Only one conformer counts, so entropies and free energies of floppy molecules are rough. All the methods share these terms, and the spin–orbit shift.", "charges_and_bond_orders": "Intrinsic charges and spin populations come from the DFT code's own form of intrinsic atomic orbitals, and bond orders are Wiberg–Mayer indices in similar orbitals.", "spin_orbit_coupling": "Its shift is that of self-consistent two-component PBE0, in a triple-zeta basis with spin–orbit core potentials on heavy atoms. A light degenerate radical has its first-order lowering instead, and a free F, Cl or Br atom has its hydride's shift plus that lowering (an atom's from the DFT code's built-in PBE atom)."}, "check_against_measurements": "This reaction counts as unchecked, as the check had too few cases like it. On 30 measured transition metals' bond enthalpies (nearly all to F, Cl or methyl, and none of them to Zr or Hf), ωB97M-V is off by a mean of 18 kJ/mol (4.8%), and passes the marks that were set beforehand.", "check_of_the_search": "Of 139 random reactions that were searched again, with 2.5 times the effort and other random starts, 0 of 263 species and 2 of 32 saddles came out over 4 kJ/mol lower. The largest fall in a barrier was 41 kJ/mol (13%). The reaction enthalpies moved by a mean of 0.1 kJ/mol (0.04%). That leaves out 1 whose repeat hadn't ended.", "products_less_reactants": {"enthalpy_at_298_K_kJ_per_mol": {"ωB97M-V": 380.9, "PBE0-D3(BJ)": 360.8, "r²SCAN-D4": 349.2, "ωB97M(2)": 375.4, "CCSD(T)": 374.7}, "agreement": "The 5 values agree on its sign. They span 32 kJ/mol, or 8% of ωB97M-V's.", "its_parts_kJ_per_mol": {"ωB97M-V electronic energy": 387.0, "spin–orbit shift": 0.0, "PBE0-D3(BJ) zero-point energy": -5.0, "heating to 298 K": -1.1}, "PBE0-D3(BJ)_entropy_at_298_K_J_per_mol_K": 183, "ωB97M-V_Gibbs_energy_at_1_bar_kJ_per_mol": {"298 K": 326, "500 K": 286, "700 K": 247}, "D3(BJ)_dispersion's_part_of_PBE0's_value_kJ_per_mol": 20.5}, "the_broken_bond_in_PBE0-D3(BJ)": {"ligand": "NiPr2", "distances_Å": {"La–N": 2.221}, "bond_order": 1.04, "relaxed_force_constant_N_per_m": 200, "ligand's_intrinsic_charge_e": -0.22, "ligand's_Bader_charge_e": -0.57, "electronic_energy_to_part_the_unrelaxed_fragments_kJ_per_mol": 386, "their_relaxation_afterwards_kJ_per_mol": {"the rest": -8, "the ligand": -13}}, "ceilings_on_the_rate": {"method": "A rough ceiling, as no path was searched: the equilibrium constant, times the rate at which the two products would rejoin if every collision of hard spheres 5 Å across did so, and at most kT/h. A barrier to rejoining, a change of spin or the need to line up makes the real rate lower, perhaps by powers of ten. It's the forward rate alone, in the high-pressure limit, so a small molecule at a reactor's pressure can be far slower, and a surface far faster. The rates aren't checked against measurements, and an error of 10 kJ/mol changes one 8-fold at 300 °C. The methods share their entropies, whose error can be tenfold too, and isn't in the spread.", "200 °C": {"log10_of_the_rate_per_s": {"ωB97M-V": -22.5, "PBE0-D3(BJ)": -20.3, "r²SCAN-D4": -19.0, "ωB97M(2)": -21.9, "CCSD(T)": -21.9}, "spread_across_methods_in_powers_of_ten": 3.5, "in_ωB97M-V": {"set_by": "the products' parting", "ΔH_kJ_per_mol": 379, "log10_of_the_prefactor_of_exp(−ΔH/RT)_per_s": 19.3}}, "300 °C": {"log10_of_the_rate_per_s": {"ωB97M-V": -15.2, "PBE0-D3(BJ)": -13.3, "r²SCAN-D4": -12.3, "ωB97M(2)": -14.7, "CCSD(T)": -14.6}, "spread_across_methods_in_powers_of_ten": 2.9, "in_ωB97M-V": {"set_by": "the products' parting", "ΔH_kJ_per_mol": 377, "log10_of_the_prefactor_of_exp(−ΔH/RT)_per_s": 19.2}}, "400 °C": {"log10_of_the_rate_per_s": {"ωB97M-V": -10.0, "PBE0-D3(BJ)": -8.4, "r²SCAN-D4": -7.5, "ωB97M(2)": -9.6, "CCSD(T)": -9.5}, "spread_across_methods_in_powers_of_ten": 2.5, "in_ωB97M-V": {"set_by": "the products' parting", "ΔH_kJ_per_mol": 376, "log10_of_the_prefactor_of_exp(−ΔH/RT)_per_s": 19.2}}}, "species": [{"species": "LaCl2(NiPr2)", "name": "dichloro(diisopropylamido)lanthanum", "formula": "C6H14Cl2LaN", "spin": "singlet", "starts_relaxed": {"by the learned potential": 32, "by DFT, until clearly higher": 3}, "in_PBE0-D3(BJ)": {"bonds_to_the_centre": [{"ligand": "Cl", "count": 2, "distances_Å": {"La–Cl": 2.633}, "bond_order": 0.88, "relaxed_force_constant_N_per_m": 136, "ligand's_intrinsic_charge_e": -0.47}, {"ligand": "NiPr2", "count": 1, "distances_Å": {"La–N": 2.221}, "bond_order": 1.04, "relaxed_force_constant_N_per_m": 200, "ligand's_intrinsic_charge_e": -0.22}], "angles_degrees": {"Cl–La–Cl": [127], "Cl–La–N": [117]}, "centre's_charge_e": {"intrinsic": 1.15, "Bader": 2.07}, "dipole_moment_D": 4.57, "highest_filled_level_eV": -6.41, "orbital_gap_eV": 4.73, "zero_point_energy_kJ_per_mol": 511.8, "entropy_at_298_K_J_per_mol_K": 524, "strongest_harmonic_infrared_bands_[cm⁻¹,km/mol]": [[286, 73], [302, 135], [1215, 178], [2989, 69], [3129, 91]], "atoms_Å": "La 0.000 0.000 0.000; Cl -1.800 -1.786 -0.711; Cl 0.340 2.396 -1.037; C 3.340 0.703 2.467; C 2.808 -0.383 1.538; C 3.145 -0.044 0.090; N 1.376 -0.577 1.645; C 0.879 -1.165 2.873; C -0.637 -1.007 2.909; C 1.256 -2.633 3.034; H 4.425 0.795 2.379; H 3.113 0.483 3.511; H 2.890 1.667 2.216; H 3.331 -1.320 1.779; H 2.833 -0.847 -0.590; H 4.219 0.079 -0.051; H 2.694 0.908 -0.223; H 1.280 -0.616 3.739; H -1.126 -1.564 2.098; H -0.929 0.050 2.865; H -1.058 -1.404 3.834; H 0.821 -3.224 2.224; H 2.338 -2.773 3.014; H 0.891 -3.029 3.985"}}, {"species": "LaCl2", "name": "lanthanum dichloride", "formula": "Cl2La", "spin": "doublet", "⟨S²⟩_in_ωB97M-V": 0.751, "starts_relaxed": {"by the learned potential": 8, "by DFT, until clearly higher": 3}, "in_PBE0-D3(BJ)": {"bonds_to_the_centre": [{"ligand": "Cl", "count": 2, "distances_Å": {"La–Cl": 2.543}, "bond_order": 1.11, "relaxed_force_constant_N_per_m": 169, "ligand's_intrinsic_charge_e": -0.36}], "angles_degrees": {"Cl–La–Cl": [116]}, "centre's_charge_e": {"intrinsic": 0.72, "Bader": 1.41}, "centre's_intrinsic_spin_population": 1.02, "dipole_moment_D": 4.86, "highest_filled_level_eV": -4.35, "orbital_gap_eV": 2.19, "zero_point_energy_kJ_per_mol": 4.2, "entropy_at_298_K_J_per_mol_K": 317, "strongest_harmonic_infrared_bands_[cm⁻¹,km/mol]": [[323, 160]], "atoms_Å": "La 0.000 0.000 0.000; Cl -2.368 -0.686 0.623; Cl 1.252 -1.591 -1.539"}}, {"species": "NiPr2", "name": "diisopropylaminyl radical", "formula": "C6H14N", "smiles": "CC(C)[N]C(C)C", "spin": "doublet", "⟨S²⟩_in_ωB97M-V": 0.754}], "run_times": ["search over shapes, conformers and spins, with the learned potential OrbMol-v2, 3 runs (3 to 24 atoms): 11 to 180 s each on 4 vCPUs (AMD EPYC).", "PBE0-D3(BJ) relaxations and vibrations, in the DFT code (24 atoms): 665 s on 16 vCPUs (AMD EPYC).", "single points in four functionals, with PBE0's charges and bond orders, in the DFT code (24 atoms): 232 s on 16 vCPUs (Intel Xeon).", "PBE0-D3(BJ) relaxations and vibrations, in the DFT code (3 atoms): 355 s on 4 vCPUs (AMD EPYC).", "single points in four functionals, with PBE0's charges and bond orders, in the DFT code (3 atoms): 116 s on 4 vCPUs (AMD EPYC).", "PBE0-D3(BJ) relaxations and vibrations, in the DFT code (21 atoms): 71 s on 8 vCPUs (AMD EPYC).", "single points in four functionals, with PBE0's charges and bond orders, in the DFT code (21 atoms): 65 s on 8 vCPUs (AMD EPYC).", "PBE0 single points without and with spin–orbit coupling, in the DFT code, 2 runs (21 to 24 atoms): 47 to 93 s each on 8 vCPUs (AMD EPYC).", "CCSD(T) in a triple-zeta basis, and MP2 in a quadruple-zeta one, in the DFT code (24 atoms): 41 s on one H200.", "PBE0 single points without and with spin–orbit coupling, in the DFT code (3 atoms): 23 s on 4 vCPUs (AMD EPYC).", "CCSD(T) in a triple-zeta basis, and MP2 in a quadruple-zeta one, in the DFT code (3 atoms): 99 s on 8 vCPUs (AMD EPYC).", "CCSD(T) in a triple-zeta basis, and MP2 in a quadruple-zeta one, in the DFT code, in which at least one calculation stopped for want of memory (21 atoms): 104 s on 16 vCPUs (AMD EPYC).", "CCSD(T) in a triple-zeta basis, and MP2 in a quadruple-zeta one, in the DFT code (21 atoms): 586 s on 32 vCPUs (AMD EPYC).", "PBE0-D3(BJ) single points of the two unrelaxed fragments, in the DFT code (3 atoms): 24 s on 8 vCPUs (Intel Xeon)."]}